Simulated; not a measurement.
{"formula": "Ba3In2As4", "space_group": "C2/c", "property": "band gap under pressure", "method": {"name": "r²SCAN+rVV10, from cells of slightly less and more volume with the shape and atoms relaxed, at 0 K", "program": "dft", "known_error": "In our tests of r²SCAN on nine mostly stiff crystals without moments, the gap's dE/d ln V was on average 1.0 eV from the measured one and its dE/dP 7 meV per GPa, though a soft crystal's error per GPa can be many times that."}, "notes": ["The remaining notes are on the crystal's structure and ground state.", "The gap in r²SCAN+rVV10 is typically 20 to 30% too narrow, by our tests."], "caution": "Some of these results are doubtful; see the notes after them.", "values": {"gap_slope_with_pressure_meV_per_GPa": null, "gap_slope_with_log_volume_eV": null, "least_direct_gap_slope_with_log_volume_eV": null, "hydrostatic_bulk_modulus_GPa": 40.8}, "structure": {"cell": {"a": 14.335, "b": 11.154, "c": 7.217, "beta": 90.31}, "sites": [["Ba", "4e", 0, 0.0982, 0.25], ["Ba", "8f", 0.1232, 0.3716, 0.9581], ["In", "8f", 0.204, 0.1231, 0.5835], ["As", "8f", 0.114, 0.3266, 0.472], ["As", "8f", 0.1568, 0.0874, 0.9343]], "relaxed_in": "r²SCAN+rVV10", "starting_structure": "a calculated one from the Open Quantum Materials Database"}, "ground_state": {"method": "r²SCAN+rVV10", "program": "dft", "energy_above_hull_meV_per_atom": 0, "band_gap_eV": 1.15, "magnetic_order": "none"}, "notes_on_the_results": {"notes": ["With 2% less and more volume (steps of 0.02 in ln V), and the shape and atoms relaxed, the pressure changes by +0.85 and −0.78 GPa, which is a bulk modulus of 40.8 GPa. Each 1% of volume changes a by 0.26%, b by 0.26% and c by 0.48%, and the angles too.", "The r²SCAN+rVV10 gap changes by +22 meV when squeezed and by −31 meV when stretched. Those make no single slope. The squeezed side alone gives a dE/d ln V of −1.08 eV and the stretched side −1.54, and neither counts as a result.", "The least direct gap changes by +22 meV when squeezed and by −31 meV when stretched. Those make no single slope. The squeezed side alone gives a dE/d ln V of −1.08 eV and the stretched side −1.54, and neither counts as a result."]}, "run_times": {"this_property": ["r²SCAN+rVV10 relaxation in a fixed cell, 7 runs (18 atoms, 64 k-points): from 25 s (3 steps) to 41 s (4 steps) on 16 vCPUs, summing to 3.6 min.", "r²SCAN+rVV10 single point with band energies, 3 runs (18 atoms, 16 k-points, bands at 40 k-points): 17 to 21 s each on 16 vCPUs (AMD EPYC), summing to 56 s.", "Together these used 73 vCPU-minutes."]}}